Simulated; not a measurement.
{"formula": "Be", "space_group": "P6_3/mmc", "property": "relaxed structure and formation energy", "method": {"name": "r²SCAN", "program": "dft", "known_error": "On elements in our tests, it missed measured volumes by 1.5% on average. Its competing phases and elements may have used one too. Put on one zero, their energies agreed within 0.13 meV per atom in nine of ten, but about one magnetic run in fifty ended in another state."}, "notes": ["A learned potential took the relaxation's first steps, and DFT finished it. No distortion of lower symmetry was looked for, except any that an order of spins or orbitals brings, so the crystal may be unstable against one.", "The hull is built from a list of measured and predicted phases of these elements, in the same method. Most of those were relaxed by a learned potential and then loosely by DFT, which in a few left the potential's cell as it was.", "The states at the Fermi level are averaged over about 0.1 eV.", "The formation energy is relative to hcp Be."], "structure": {"cell": {"a": 2.261, "c": 3.571}, "sites": [["Be", "2c", "1/3", "2/3", 0.25]], "relaxed_in": "r²SCAN", "before_relaxation": {"source": "a measured one from the Crystallography Open Database", "space_group": "P6_3/mmc", "cell": {"a": 2.285, "c": 3.584}, "sites": [["Be", "2c", "1/3", "2/3", 0.25]]}}, "values": {"formation_energy_eV_per_atom": 0.0, "energy_above_hull_meV_per_atom": 0, "cohesive_energy_eV_per_atom": 3.8, "band_gap_eV": 0.0, "states_at_fermi_level_per_eV_per_atom": 0.06, "unenhanced_sommerfeld_coefficient_mJ_per_K2_per_mol_of_atoms": 0.13, "density_g_per_cm3": 1.89, "volume_Å3_per_atom": 7.9, "magnetic_order": "none", "dimensions_of_bonding": 3, "is_polar": false, "nearest_neighbours_Å": {"Be–Be": 2.21}, "neighbours": {"Be": "12 Be (6 at 2.21 and 6 at 2.26 Å) [anticuboctahedron]"}}, "measured": ["Measured at an unlisted temperature: a = 2.285 Å and c = 3.584 Å (Acta Crystallographica, Section B 40, 169, 1984; COD 9017314). The relaxed volume is 2.4% smaller.", "The measured positron lifetime in the perfect crystal is 137 ps (quoted by Zhang et al., arXiv:1510.06471, 2015).", "The measured bulk modulus is 114 GPa, at room temperature, by x-ray diffraction under pressure, on a single crystal (Lazicki et al., Physical Review B, 2012).", "The measured isotropic shear modulus is 151 GPa, at room temperature, from the elastic constants, on a single crystal (assessed by Tromans, International Journal of Research and Reviews in Applied Sciences, 2011).", "The measured isotropic Young's modulus is 312 GPa, at room temperature, from the elastic constants, on a single crystal (assessed by Tromans, International Journal of Research and Reviews in Applied Sciences, 2011).", "The measured isotropic Poisson's ratio is 0.033, at room temperature, from the elastic constants, on a single crystal (assessed by Tromans, International Journal of Research and Reviews in Applied Sciences, 2011).", "The measured longitudinal speed of sound is 13.15 km/s, on a sintered polycrystal (quoted by Marsh, LASL Shock Hugoniot Data, 1980).", "The measured transverse speed of sound is 8.97 km/s, on a sintered polycrystal (quoted by Marsh, LASL Shock Hugoniot Data, 1980).", "The measured Debye temperature is 1440 K, in the low-temperature limit (quoted by Chen and Sundman, Acta Materialia, 2001).", "The measured heat capacity is 16.4 J/(K·mol of atoms), at 298 K, from a thermochemical table (quoted by the CRC Handbook of Chemistry and Physics, 2000).", "The measured standard entropy is 9.5 J/(K·mol of atoms), at 298 K, from a thermochemical table (quoted by the CRC Handbook of Chemistry and Physics, 2000).", "The measured linear thermal expansion is 11.2 × 10⁻⁶/K, at 293 K, from the expansions along both axes, on single crystals (assessed by Corruccini and Gniewek, NBS Monograph 29, 1961).", "The measured Grüneisen parameter is 1.2, at ambient temperature (quoted by Coe et al., Los Alamos report LA-UR-19-26662, 2020).", "The measured resistivity is 3.56 μΩ cm, at 293 K (quoted by Wikipedia).", "The measured resistivity is 4.19 μΩ cm, along c, at 293 K, from the resistivity's measured anisotropy (assessed by Chi, Journal of Physical and Chemical Reference Data, 1979).", "The measured resistivity is 3.21 μΩ cm, in the basal plane, at 293 K, from a fit to selected measurements, on textured polycrystals (assessed by Chi, Journal of Physical and Chemical Reference Data, 1979).", "The measured superconducting critical temperature is 0.026 K (quoted by Jackson et al., arXiv:1707.05860, 2017).", "The measured Sommerfeld coefficient is 0.17 mJ/K² per mole of formula units, from the heat capacity (quoted by Wikipedia).", "The measured work function is 4.98 eV, by photoemission, on an evaporated film (Gustafsson et al., Journal of Physics F: Metal Physics, 1974).", "The measured quadrupole coupling of its Be atoms is 0.0564 MHz, for ⁹Be, at 295 K, by nuclear magnetic resonance, on a polycrystal (quoted by Vianden, in a table of electric field gradients in metals).", "The measured elastic constants are C₁₁ = 293.6 GPa, C₁₂ = 26.8 GPa, C₁₃ = 14 GPa, C₃₃ = 356.7 GPa and C₄₄ = 162.2 GPa, at room temperature, on a single crystal (quoted by Yousefpour and Bhattacharya, arXiv:2612.09144, 2026).", "Measured: Sommerfeld coefficient 0.17 mJ/(K²·mol of atoms) (hex).", "Measured: cohesive energy 78 kcal/mol, or 3.38 eV per atom (hcp, heat of sublimation).", "Measured: cohesive energy 3.33 eV per atom (sublimation energy).", "Measured: cohesive energy 321.3 kJ/mol.", "Measured: density 1.86 g/cm³ (hcp).", "Measured: density 1.85 g/cm³ (α).", "Measured: density 1.8 g/cm³ (fibre).", "Measured: volume 8.11 Å³/atom (diffraction)."], "notes_on_the_results": {"notes": ["Learned potentials relaxed some other structures of this formula and put them higher, and DFT didn't calculate them, so one may still be lower. The nearest are in space groups P4_2/mnm and Im-3m, and are estimated to lie about 50 and 95 meV per atom higher.", "The relaxed crystal is itself among the listed phases, one from the Materials Project, and the Materials Project or the COD lists a sample in its space group.", "No moments survive from a start with parallel spins."]}, "run_times": {"relaxation_and_ground_state": ["r²SCAN single point (2 atoms, 700 k-points, spin-polarised): 7 s on 4 vCPUs (Intel Xeon).", "r²SCAN relaxation (2 atoms, 6,776 k-points, 5 steps): 8 s on 4 vCPUs (Intel Xeon).", "r²SCAN relaxation (2 atoms, 15,979 k-points, 7 steps): 7 s on 16 vCPUs (Intel Xeon).", "r²SCAN single point with band energies (2 atoms, 3,179 k-points, bands at 870 k-points): 5 s on 4 vCPUs (Intel Xeon).", "Together these used 3.2 vCPU-minutes."]}}